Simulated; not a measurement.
{"formula": "Sr2Fe2O5", "space_group": "Fmmm", "property": "band gap and magnetic moments under pressure", "method": {"name": "r²SCAN+U (U = 2.5 eV on Fe), from cells of slightly less and more volume with the shape and atoms relaxed, at 0 K", "program": "dft", "known_error": "In our tests of r²SCAN on nine mostly stiff crystals without moments, the gap's dE/d ln V was on average 1.0 eV from the measured one and its dE/dP 7 meV per GPa, though a soft crystal's error per GPa can be many times that, and those tests say nothing of a magnet's slopes."}, "notes": ["The remaining notes are on the crystal's structure and ground state.", "In our tests on oxides, the gap in r²SCAN with a U missed measured ones by 0.5 eV on average, and was about as often too wide as too narrow.", "r²SCAN+U can choose the wrong magnetic order, or give one to a crystal that really has none."], "caution": "Some of these results are doubtful; see the notes after them.", "values": {"gap_slope_with_pressure_meV_per_GPa": null, "gap_slope_with_log_volume_eV": null, "least_direct_gap_slope_with_log_volume_eV": null, "log_moment_slope_with_log_volume": 0.08, "hydrostatic_bulk_modulus_GPa": 120}, "structure": {"cell": {"a": 7.83, "b": 8.007, "c": 15.724}, "sites": [["Sr", "16m", 0, 0.2345, 0.143], ["Fe", "8d", 0.25, 0, 0.25], ["Fe", "8g", 0.3198, 0, 0], ["O", "8f", 0.25, 0.25, 0.25], ["O", "8h", 0, 0.3341, 0], ["O", "8i", 0, 0, 0.2581], ["O", "16n", 0.2274, 0, 0.1095]], "relaxed_in": "r²SCAN+U (U = 2.5 eV on Fe)", "starting_structure": "a calculated one from the Materials Project"}, "ground_state": {"method": "r²SCAN+U", "program": "dft", "energy_above_hull_meV_per_atom": 27, "band_gap_eV": 2.1, "magnetic_order": "antiferromagnetic"}, "notes_on_the_results": {"notes": ["With 2% less and more volume (steps of 0.02 in ln V), and the shape and atoms relaxed, in the same magnetic order, the pressure changes by +2.51 and −2.30 GPa, which is a bulk modulus of 120 GPa. Each 1% of volume changes a by 0.36%, b by 0.46% and c by 0.17%.", "The r²SCAN+U gap changes by −76 meV when squeezed and by +63 meV when stretched. Those make no single slope. The squeezed side alone gives a dE/d ln V of 3.82 eV and the stretched side 3.15, and neither counts as a result.", "The least direct gap changes by −87 meV when squeezed and by +72 meV when stretched. Those make no single slope. The squeezed side alone gives a dE/d ln V of 4.35 eV and the stretched side 3.58, and neither counts as a result.", "The integral of the spin density's size, which is 0.99 μB per atom, changes by −0.16% when squeezed and by +0.14% when stretched, so d ln m/d ln V is 0.08.", "The remaining notes are on the crystal's structure and ground state.", "The crystal's relaxation began in space group C2/m with 18 atoms in the primitive cell, and ended within 0.03 Å of the higher symmetry of space group Fmmm.", "The crystal lies 27 meV per atom above another structure of this formula, one from the Materials Project in space group Pbcm."]}, "run_times": {"this_property": ["r²SCAN+U relaxation in a fixed cell, 6 runs (36 atoms, 100 k-points, spin-polarised): from 25 s (1 step) to 83 s (5 steps) on 16 vCPUs (AMD EPYC), summing to 5.1 min.", "r²SCAN+U single point with band energies, 3 runs (36 atoms, 100 k-points, bands at 27 k-points, spin-polarised): 38 to 44 s each on 16 vCPUs (AMD EPYC), summing to 2.0 min.", "Together these used 1.9 vCPU-hours."]}}